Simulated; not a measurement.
{"formula": "BaRuVO6", "space_group": "P312", "property": "altermagnetism and spin splitting", "method": {"name": "r²SCAN", "program": "dft", "known_error": "Its classing of a given order agreed with a second analysis for all 137 antiferromagnets in our tests, so it is as sure as the calculated order and structure."}, "notes": ["These values belong to the calculated collinear order, which may well not be the real one, and another order would have others.", "The remaining notes are on the crystal's structure and ground state.", "r²SCAN can choose the wrong magnetic order, or give one to a crystal that really has none."], "caution": "The crystal's structure or ground state is in some doubt; see the notes after the results.", "values": {"is_altermagnet": false, "largest_spin_moment_within_a_sphere_μB": 1.51}, "structure": {"cell": {"a": 5.124, "c": 5.697}, "sites": [["Ba", "1a", 0, 0, 0], ["Ru", "1d", "1/3", "2/3", 0.5], ["V", "1f", "2/3", "1/3", 0.5], ["O", "6l", 0.3969, 0.009, 0.312]], "relaxed_in": "r²SCAN", "starting_structure": "a calculated one from the Alexandria database"}, "ground_state": {"method": "r²SCAN", "program": "dft", "energy_above_hull_meV_per_atom": 83, "magnetic_order": "antiferromagnetic"}, "notes_on_the_results": {"notes": ["In the calculated order, spins are opposed in 2/3 of the Ru–Ru pairs at 5.12 Å and in none at 5.70 Å. The real crystal's pattern can be another.", "It isn't an altermagnet, since a translation takes one spin's atoms to the other's, which makes the two spins' bands the same at every k-point. None of the orders that were searched is one.", "The remaining notes are on the crystal's structure and ground state.", "A non-collinear magnetic order, of which none was calculated, is likely to be lower.", "Without a U, the gap in r²SCAN of a compound with moments on an open d shell can be several times too narrow.", "The ground state leaves out spin–orbit coupling, which is strong on Ru, and can change or remove the moments, and with them the order and any gap."]}}